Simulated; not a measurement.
{"formula": "MnPtSi", "space_group": "Pnma", "property": "plasma frequency and Fermi velocity", "method": {"name": "r²SCAN", "program": "The DFT code and BoltzTraP2 26.3.1", "known_error": "In our tests on 28 metals, its plasma frequencies missed the measured ones by 13% in the median and were mostly too high, most of all in the magnets Fe and FeSn, at 1.7 and 2.6 times the measured."}, "notes": ["BoltzTraP2 interpolated the bands from 495 irreducible k-points. The sums over the Fermi surface are at 300 K, without spin–orbit coupling. The plasma frequency is Drude's, unscreened. All electrons are taken to have one mean free path λ, which isn't calculated. Correlations that make electrons heavier are left out.", "These are the figures of the magnetic order that is given, and can change much with that order.", "The remaining notes are on the crystal's structure and ground state.", "r²SCAN can give a metal moments that are too large, or that the real one lacks, and can choose the wrong order.", "r²SCAN's large moments on Mn made several metals' volumes over 5% too large in our tests."], "values": {"plasma_frequency_eV": 3.66, "rms_fermi_velocity_1e5_m_per_s": 4.36, "resistivity_times_mean_free_path_1e-16_ohm_m2": 18.3, "lowest_plasma_frequency_eV": 3.16, "highest_plasma_frequency_eV": 4.09, "resistivity_times_mean_free_path_along_best_axis_1e-16_ohm_m2": 13.7, "resistivity_times_mean_free_path_along_worst_axis_1e-16_ohm_m2": 28.3, "spin_polarisation_of_current_percent": 49}, "structure": {"cell": {"a": 6.271, "b": 3.808, "c": 7.28}, "sites": [["Mn", "4c", 0.027, 0.25, 0.1678], ["Pt", "4c", 0.1558, 0.25, 0.5666], ["Si", "4c", 0.2631, 0.25, 0.8761]], "relaxed_in": "r²SCAN", "starting_structure": "a calculated one from the Open Quantum Materials Database"}, "ground_state": {"method": "r²SCAN", "program": "dft", "energy_above_hull_meV_per_atom": 0, "magnetic_order": "ferromagnetic"}, "notes_on_the_results": {"notes": ["The plasma frequency is 4.09 eV along b, 3.67 along a and 3.16 along c, with a root mean square of 3.66.", "The resistivity times λ is 13.7 × 10⁻¹⁶ Ω m² along b, 17.9 along a and 28.3 along c, with a harmonic mean of 18.3.", "The mean plasma frequency is 3.15 eV for the majority spin and 1.85 eV for the minority spin, which add in squares. In these sums the two spins have 0.20 and 0.19 states per eV and atom, with root-mean-square velocities of 5.25 and 3.16 × 10⁵ m/s. With one relaxation time, the current's spin polarisation is 49%, in favour of the majority spin."]}, "run_times": {"this_property": ["r²SCAN single point with band energies, 6 runs (12 atoms, 540 k-points, spin-polarised): from 20 s (bands at 248 k-points) to 41 s (bands at 320 k-points) on 16 vCPUs (AMD EPYC), summing to 2.9 min.", "BoltzTraP2, band interpolation and Boltzmann transport, 3 runs (12 atoms, 14 bands): from 10 s (495 irreducible k-points) to 13 s (216 irreducible k-points) on 4 vCPUs (AMD EPYC), summing to 34 s.", "Together these used 48 vCPU-minutes."]}}